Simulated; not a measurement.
{"formula": "CuInZrS3", "space_group": "Cmcm", "property": "elastic stiffness", "method": {"name": "r²SCAN, from the stresses under strains of about 1% with the atoms relaxed, at 0 K", "program": "dft", "known_error": "In our tests of r²SCAN on semiconductors and insulators without moments, the bulk modulus was typically 6% from the measured one (167 crystals), and the shear modulus 4%, mostly too high (57)."}, "notes": ["The constants are the independent ones, in Voigt's notation, with x along a and y in the plane of a and b.", "The first three moduli are a polycrystal's, as Hill's means of Reuss's and Voigt's bounds, and they give the sound speeds and the Debye temperature. The hydrostatic bulk modulus is a single crystal's, in the limit of zero pressure. The minimum conductivity is Cahill's estimate of what vibrations alone would carry in the same solid fully disordered, at high temperature, and isn't the crystal's.", "An elastically stable crystal can still have unstable vibrations.", "The remaining notes are on the crystal's structure and ground state.", "r²SCAN puts Cu's and Ag's filled d levels too high, so such a compound's gap is typically 0.6 to 1.1 eV too narrow, and can close."], "caution": "Some of these results are doubtful; see the notes after them.", "values": {"bulk_modulus_GPa": 42.5, "shear_modulus_GPa": 23.8, "young_modulus_GPa": 60.1, "poisson_ratio": 0.26, "elastically_stable": true, "elastic_constants_GPa": {"C11": 115, "C12": 20.0, "C13": 15.3, "C22": 54.1, "C23": 15.3, "C33": 140, "C44": 7.4, "C55": 35.5, "C66": 17.9}, "density_g_per_cm3": 4.79, "hydrostatic_bulk_modulus_GPa": 39.4, "bulk_modulus_bounds_GPa": [39.4, 45.6], "shear_modulus_bounds_GPa": [18.1, 29.4], "universal_anisotropy_index": 3.3, "bulk_over_shear_modulus": 1.79, "young_moduli_along_x_y_z_GPa": [107, 49.5, 135], "linear_compressibilities_along_x_y_z_per_TPa": [5.43, 15.1, 4.89], "longitudinal_sound_speed_km_per_s": 3.93, "transverse_sound_speed_km_per_s": 2.23, "mean_sound_speed_km_per_s": 2.48, "debye_temperature_K": 267, "minimum_lattice_thermal_conductivity_W_per_m_K": 0.61}, "structure": {"cell": {"a": 3.707, "b": 13.98, "c": 9.779}, "sites": [["Cu", "4c", 0, 0.4616, 0.25], ["In", "4c", 0, 0.74, 0.25], ["Zr", "4a", 0, 0, 0], ["S", "4c", 0, 0.0631, 0.25], ["S", "8f", 0, 0.3756, 0.0522]], "relaxed_in": "r²SCAN", "starting_structure": "a calculated one from the Alexandria database"}, "ground_state": {"method": "r²SCAN", "program": "dft", "energy_above_hull_meV_per_atom": 25, "magnetic_order": "none"}, "notes_on_the_results": {"notes": ["The crystal is so anisotropic that its polycrystal's shear modulus, and what follows from that, is only a rough guide."]}, "run_times": {"this_property": ["r²SCAN relaxation in a fixed cell for the elastic constants, 7 runs (12 atoms, 240 k-points): from 10 s (1 step) to 53 s (5 steps) on 16 vCPUs (AMD EPYC), summing to 3.1 min.", "r²SCAN single point for the elastic constants (12 atoms, 240 k-points): 23 s on 4 vCPUs (AMD EPYC).", "Together these used 51 vCPU-minutes."]}}